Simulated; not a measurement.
{"material": "amorphous Ga₀.₇Ta₀.₃O₁.₈ on InP", "family": "amorphous insulators on silicon, germanium and other cubic channels", "design": {"channel": "InP", "host": "Ga", "guest": "Ta", "share": 0.3, "nitrogen": 0}, "what": "one cell of amorphous Ga₀.₇Ta₀.₃O₁.₈", "formula": "Ga28Ta12O72", "method": "Quenched from the melt with the learned potential PET-MAD, which also gave the vibrations, and relaxed with its cell in r²SCAN (our DFT code). The gap with vibrations is from one snapshot, so its difference from the gap at rest is noisy. A gap is at Γ. It passes over one filled level for every 20 anions, and up to as many empty ones that are spread over fewer than ten atoms. The optical permittivity is from r²SCAN in VASP.", "check_against_measurements": {"summary": "This method failed its check, against internal photoemission from one group on 12 channels and photoemission from seven groups on silicon. Between channels, a change in the insulator's conduction edge over the channel's valence edge was 0.68 eV off (root mean square), where 0.5 was allowed and predicting no change gives 0.70. A change of insulator was 0.69 eV off for electrons, against 0.64, and 0.87 for holes, against 0.92. Without silica, both were about twice as far off as predicting no change. Against internal photoemission, the conduction edges of insulators other than silica lay 0.5 eV too low on silicon, on average, and 0.5 eV too high on germanium. Barriers for holes were 0.7 eV too high on average, and Al₂O₃'s and HfO₂'s on silicon 0.9 to 2.3 eV too high. Nine of the alloy channels weren't compared, SiGe among them. The channel's gap, which the barrier for electrons subtracts, is unchecked, as are the density, the permittivity and the bonds.", "properties": {}}, "caveats": ["By our own rule, a cell is partly crystallised if its cations' strongest Bragg peak is over half a perfect crystal's. Glassy ones have 0.15 to 0.4 of it, and some lie between.", "The hybrid's gaps of these glasses can miss those of real films by about 2 eV either way. Silica's is 9.9 eV against a measured 8.9 (Afanas'ev and Stesmans, 2000)."], "quench_ps": 14.4, "partly_crystallised": false, "density_g_cm3": 5.653, "optical_permittivity_zz": 3.447, "gap_ev": {"r2scan": 3.755, "hse06": 4.896, "dielectric_dependent_pbe0": 6.046, "dielectric_dependent_pbe0_with_vibrations": 5.687}, "cations": {"Ga": {"anions_around": 4.429, "median_bond_angstrom": 1.881}, "Ta": {"anions_around": 5.5, "median_bond_angstrom": 1.94}}, "largest_force_left_ev_angstrom": 0.047, "structure_from_learned_potential": {"lattice_angstrom": [[11.587, 0.0, 0.0], [0.0, 11.587, 0.0], [0.0, 0.0, 11.587]], "sites_fractional": [["Ta", 0.7193, 0.6265, 0.1027], ["Ga", 0.9225, 0.7164, 0.5867], ["O", 0.0237, 0.416, 0.9006], ["Ga", 0.7133, 0.3598, 0.2037], ["O", 0.4168, 0.5602, 0.5961], ["O", 0.492, 0.6584, 0.7919], ["Ta", 0.7428, 0.243, 0.9242], ["Ta", 0.53, 0.0225, 0.3674], ["Ta", 0.8562, 0.1859, 0.6402], ["O", 0.1127, 0.1876, 0.9486], ["Ga", 0.8267, 0.9713, 0.453], ["O", 0.8749, 0.1629, 0.9423], ["O", 0.2263, 0.9463, 0.5855], ["O", 0.7986, 0.3905, 0.9191], ["O", 0.588, 0.6312, 0.0004], ["O", 0.1508, 0.9018, 0.353], ["O", 0.3641, 0.2472, 0.3287], ["O", 0.2795, 0.0499, 0.0622], ["O", 0.6703, 0.5391, 0.7285], ["Ta", 0.3336, 0.65, 0.1131], ["O", 0.9636, 0.2989, 0.1247], ["O", 0.9251, 0.6067, 0.7188], ["O", 0.3837, 0.8132, 0.0543], ["Ta", 0.2307, 0.3166, 0.4114], ["O", 0.1839, 0.1655, 0.4451], ["Ga", 0.8619, 0.7741, 0.2847], ["O", 0.0076, 0.8132, 0.7144], ["O", 0.2693, 0.3642, 0.5569], ["O", 0.284, 0.6909, 0.431], ["O", 0.7898, 0.333, 0.3328], ["O", 0.8401, 0.3631, 0.5961], ["Ga", 0.54, 0.8486, 0.0615], ["Ta", 0.6393, 0.6916, 0.8458], ["Ga", 0.5522, 0.1542, 0.0944], ["O", 0.2166, 0.311, 0.1976], ["O", 0.5061, 0.8861, 0.2948], ["Ga", 0.8594, 0.8971, 0.7328], ["Ga", 0.5434, 0.0095, 0.8781], ["O", 0.8244, 0.6019, 0.5226], ["Ga", 0.5503, 0.4808, 0.6383], ["Ga", 0.4057, 0.5873, 0.4326], ["Ta", 0.2738, 0.1401, 0.1925], ["O", 0.3207, 0.1421, 0.6874], ["O", 0.6722, 0.9965, 0.4319], ["O", 0.0003, 0.6871, 0.3063], ["O", 0.4226, 0.8376, 0.6387], ["Ga", 0.9192, 0.4272, 0.0249], ["O", 0.7347, 0.7628, 0.3733], ["O", 0.5664, 0.127, 0.2544], ["Ga", 0.0292, 0.6691, 0.1273], ["Ga", 0.0713, 0.3831, 0.2117], ["O", 0.8941, 0.1089, 0.506], ["O", 0.4212, 0.039, 0.5007], ["O", 0.3882, 0.9671, 0.8396], ["Ga", 0.7311, 0.3375, 0.4728], ["Ga", 0.3859, 0.6928, 0.6836], ["O", 0.4505, 0.6709, 0.2205], ["Ga", 0.9955, 0.1607, 0.0543], ["Ga", 0.3342, 0.2971, 0.6821], ["O", 0.5458, 0.0535, 0.7103], ["Ga", 0.1731, 0.7157, 0.8755], ["O", 0.8307, 0.0501, 0.7236], ["O", 0.5875, 0.1616, 0.9166], ["O", 0.7256, 0.2416, 0.7572], ["O", 0.4105, 0.2341, 0.1124], ["O", 0.5429, 0.6669, 0.4328], ["O", 0.027, 0.5101, 0.1235], ["O", 0.2394, 0.3491, 0.7954], ["O", 0.6326, 0.4622, 0.4986], ["O", 0.0655, 0.8295, 0.1322], ["Ga", 0.0176, 0.8915, 0.9885], ["Ga", 0.1433, 0.8202, 0.6346], ["O", 0.2297, 0.7168, 0.724], ["O", 0.6782, 0.589, 0.2592], ["O", 0.7852, 0.6356, 0.9349], ["O", 0.8572, 0.8641, 0.5661], ["O", 0.1131, 0.1071, 0.2168], ["Ga", 0.9078, 0.6986, 0.8533], ["O", 0.896, 0.86, 0.8934], ["Ga", 0.0374, 0.9645, 0.2262], ["Ga", 0.3043, 0.9282, 0.97], ["O", 0.4941, 0.3307, 0.6805], ["Ga", 0.5797, 0.7449, 0.2934], ["O", 0.1641, 0.8761, 0.9126], ["Ga", 0.5933, 0.2023, 0.6771], ["O", 0.9667, 0.0113, 0.0835], ["O", 0.2771, 0.6412, 0.9595], ["O", 0.525, 0.0044, 0.045], ["O", 0.3314, 0.0316, 0.2989], ["Ga", 0.247, 0.0203, 0.4388], ["O", 0.8635, 0.7106, 0.1358], ["O", 0.355, 0.4874, 0.1079], ["Ta", 0.4043, 0.3737, 0.2133], ["O", 0.0359, 0.6786, 0.9502], ["O", 0.9068, 0.926, 0.3163], ["O", 0.7517, 0.7698, 0.7512], ["O", 0.789, 0.4736, 0.1163], ["Ta", 0.0946, 0.2942, 0.8324], ["O", 0.2005, 0.6676, 0.2084], ["O", 0.5973, 0.8493, 0.9036], ["Ga", 0.8139, 0.5081, 0.6583], ["O", 0.5584, 0.3929, 0.2233], ["O", 0.6867, 0.2035, 0.5482], ["Ga", 0.6951, 0.6058, 0.427], ["O", 0.073, 0.7323, 0.5144], ["O", 0.0943, 0.3948, 0.3671], ["O", 0.6529, 0.786, 0.1484], ["Ta", 0.3892, 0.9947, 0.6633], ["O", 0.3491, 0.4603, 0.3534], ["O", 0.6869, 0.249, 0.0884], ["Ta", 0.1484, 0.7397, 0.3624], ["O", 0.0002, 0.2334, 0.7108]]}, "structure_after_r2scan": {"lattice_angstrom": [[11.517, -0.128, 0.071], [-0.128, 11.572, 0.038], [0.071, 0.038, 11.63]], "sites_fractional": [["Ta", 0.717, 0.6268, 0.1031], ["Ga", 0.9189, 0.7179, 0.588], ["O", 0.0305, 0.416, 0.9014], ["Ga", 0.7155, 0.3599, 0.203], ["O", 0.4142, 0.5583, 0.5965], ["O", 0.4891, 0.659, 0.7911], ["Ta", 0.742, 0.2473, 0.9212], ["Ta", 0.5352, 0.0253, 0.3711], ["Ta", 0.8602, 0.1881, 0.6374], ["O", 0.1135, 0.1859, 0.9444], ["Ga", 0.8326, 0.9734, 0.4515], ["O", 0.87, 0.162, 0.9385], ["O", 0.2271, 0.9446, 0.5812], ["O", 0.8035, 0.3941, 0.9156], ["O", 0.5829, 0.6338, 0.0028], ["O", 0.1443, 0.8973, 0.3537], ["O", 0.3617, 0.2466, 0.3303], ["O", 0.2831, 0.0409, 0.074], ["O", 0.6667, 0.5373, 0.7292], ["Ta", 0.3342, 0.6494, 0.1138], ["O", 0.9633, 0.2975, 0.1211], ["O", 0.9228, 0.6076, 0.7197], ["O", 0.386, 0.8115, 0.0535], ["Ta", 0.2271, 0.3166, 0.411], ["O", 0.176, 0.1652, 0.4466], ["Ga", 0.8603, 0.7732, 0.2841], ["O", 0.0072, 0.8153, 0.7134], ["O", 0.2673, 0.3611, 0.5562], ["O", 0.2808, 0.6873, 0.4312], ["O", 0.7928, 0.3368, 0.3311], ["O", 0.8427, 0.3661, 0.5943], ["Ga", 0.544, 0.8474, 0.0586], ["Ta", 0.6369, 0.6919, 0.8458], ["Ga", 0.5526, 0.1545, 0.0939], ["O", 0.216, 0.3078, 0.2009], ["O", 0.5042, 0.8864, 0.3061], ["Ga", 0.8609, 0.8995, 0.7316], ["Ga", 0.5448, 0.0126, 0.8784], ["O", 0.8205, 0.6035, 0.5243], ["Ga", 0.5479, 0.4802, 0.637], ["Ga", 0.4019, 0.5858, 0.4331], ["Ta", 0.2762, 0.1362, 0.2001], ["O", 0.313, 0.1369, 0.689], ["O", 0.6802, 0.999, 0.4261], ["O", 0.9963, 0.6843, 0.3063], ["O", 0.4177, 0.838, 0.6388], ["Ga", 0.9225, 0.4294, 0.0233], ["O", 0.7329, 0.7632, 0.3741], ["O", 0.5656, 0.128, 0.2529], ["Ga", 0.0285, 0.6688, 0.1284], ["Ga", 0.0708, 0.3805, 0.2111], ["O", 0.9007, 0.1117, 0.5043], ["O", 0.4438, 0.0503, 0.5129], ["O", 0.3904, 0.9681, 0.8411], ["Ga", 0.7345, 0.3404, 0.4718], ["Ga", 0.3837, 0.6908, 0.6831], ["O", 0.4482, 0.6718, 0.2241], ["Ga", 0.9905, 0.1618, 0.0456], ["Ga", 0.334, 0.2919, 0.6787], ["O", 0.5496, 0.0546, 0.7148], ["Ga", 0.1721, 0.7146, 0.8772], ["O", 0.8321, 0.0519, 0.7211], ["O", 0.5839, 0.1679, 0.918], ["O", 0.7274, 0.2422, 0.7549], ["O", 0.4107, 0.2331, 0.1144], ["O", 0.541, 0.6646, 0.4333], ["O", 0.0287, 0.5094, 0.1241], ["O", 0.2466, 0.3502, 0.7944], ["O", 0.632, 0.4605, 0.4979], ["O", 0.0661, 0.8296, 0.1296], ["Ga", 0.0183, 0.8909, 0.9862], ["Ga", 0.1445, 0.816, 0.6338], ["O", 0.2267, 0.7131, 0.725], ["O", 0.6791, 0.5883, 0.2596], ["O", 0.781, 0.6383, 0.9349], ["O", 0.8593, 0.8664, 0.5645], ["O", 0.1159, 0.1028, 0.2259], ["Ga", 0.9061, 0.7007, 0.8518], ["O", 0.8957, 0.8623, 0.8925], ["Ga", 0.0373, 0.9625, 0.2218], ["Ga", 0.3064, 0.9276, 0.9717], ["O", 0.4944, 0.3272, 0.6759], ["Ga", 0.5778, 0.748, 0.296], ["O", 0.1661, 0.8757, 0.9119], ["Ga", 0.5956, 0.2027, 0.6734], ["O", 0.971, 0.012, 0.0802], ["O", 0.2716, 0.6401, 0.9638], ["O", 0.5311, 0.0035, 0.0441], ["O", 0.3313, 0.0315, 0.3135], ["Ga", 0.2272, 0.018, 0.4377], ["O", 0.863, 0.7117, 0.1356], ["O", 0.3574, 0.4869, 0.1074], ["Ta", 0.4046, 0.3735, 0.2128], ["O", 0.0316, 0.6798, 0.951], ["O", 0.9067, 0.9259, 0.3134], ["O", 0.7519, 0.7697, 0.7497], ["O", 0.7894, 0.4757, 0.1128], ["Ta", 0.0991, 0.2959, 0.8306], ["O", 0.1996, 0.6675, 0.2089], ["O", 0.5996, 0.8495, 0.9018], ["Ga", 0.8118, 0.5081, 0.6596], ["O", 0.5601, 0.3929, 0.2219], ["O", 0.6905, 0.2035, 0.5451], ["Ga", 0.693, 0.6056, 0.4266], ["O", 0.0707, 0.7278, 0.5162], ["O", 0.0919, 0.3953, 0.3658], ["O", 0.6527, 0.7868, 0.1501], ["Ta", 0.3926, 0.9968, 0.6617], ["O", 0.348, 0.4583, 0.353], ["O", 0.6892, 0.2509, 0.0872], ["Ta", 0.1451, 0.7354, 0.364], ["O", 0.0033, 0.2381, 0.7093]]}, "run_times": ["r²SCAN and HSE06 on the channel's crystal in our DFT code (8 atoms): 28 s on 16 vCPUs (AMD EPYC).", "melt, quench and vibrations of the glass with PET-MAD, 6 runs (112 atoms): 1,640 to 2,777 s each on 4 vCPUs (AMD EPYC).", "r²SCAN relaxation of the glass in our DFT code, 6 runs (112 atoms): 153 to 510 s each on 16 vCPUs (AMD EPYC, Intel Xeon).", "levels of the glass in our DFT code, once with HSE06 and twice with dielectric-dependent PBE0, 6 runs (112 atoms): 334 to 880 s each on 16 vCPUs (AMD EPYC, Intel Xeon).", "melt and quench of the insulator on the channel with PET-MAD, 10 runs (257 atoms): 969 to 1,777 s each on 16 vCPUs (AMD EPYC, Intel Xeon).", "r²SCAN relaxation of the stack in our DFT code, 10 runs (257 atoms): 211 to 493 s each on 16 vCPUs (AMD EPYC, Intel Xeon)."]}